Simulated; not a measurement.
{"formula": "K2Na(NH2)3", "space_group": "P4_2/m", "property": "orbital make-up of the electronic states", "method": {"name": "r²SCAN, with Löwdin's projections of the states", "program": "our DFT code", "known_error": "In our tests on 61 crystals, our DFT code and VASP agreed within 0.05 eV on a centre and 1 point on a share nine times in ten, but another choice of orbitals often changes a share by 10 to 60% of itself, and typically moves a centre by 0.1 eV, or by 0.3 for an early metal's d and 0.7 for a metal's p."}, "notes": ["Our DFT code projects the states on free atoms' orbitals, made orthogonal by Löwdin's method, and our own script averages over energy, so counts and shares are approximate.", "A shell's centre is the mean energy of the middle 80% of its filled states, over all its element's atoms, and its marks are the means around their 10% and 90% points. Its count includes its share of the bonds, so a formally empty shell has one too.", "What a shell has below the lowest energy that is counted, as in the 2s bands of N, O and F, is left out, so its count can be short.", "Energies are from the valence-band top, and states are counted down to −12 eV, or −17 for K 3p. A shell may have gaps between its marks, so its centre is a mean and needn't be a level. Weight in a distant band can pull a mark far out, and the centre too.", "The shares of the highest filled and the lowest empty state are means over any states that are degenerate with them. Those within 0.3 eV can differ, since a flatter band nearby can outweigh that state.", "The remaining notes are on the crystal's structure and ground state.", "The gap in r²SCAN is typically 20 to 30% too narrow, by our tests."], "caution": "Some of these results are doubtful; see the notes after them.", "structure": {"cell": {"a": 6.995, "c": 12.298}, "sites": [["K", "2a", 0, 0, 0], ["K", "2f", 0.5, 0.5, 0.25], ["K", "4i", 0, 0.5, 0.152], ["Na", "4j", 0.3647, 0.3287, 0], ["N", "4j", 0.2749, 0.6599, 0], ["N", "8k", 0.1894, 0.7324, 0.3356], ["H", "8k", 0.0611, 0.668, 0.3521], ["H", "8k", 0.1512, 0.8344, 0.2802], ["H", "8k", 0.2501, 0.2927, 0.4351]], "relaxed_in": "r²SCAN", "starting_structure": "a measured one from the Crystallography Open Database"}, "values": {"filled_shells": {"K 3p": {"electrons_per_atom": 6.0, "centre_eV": -12.91, "lower_mark_eV": -13.1, "upper_mark_eV": -12.8}, "N 2p": {"electrons_per_atom": 4.5, "centre_eV": -2.34, "lower_mark_eV": -6.0, "upper_mark_eV": -0.1}, "H 1s": {"electrons_per_atom": 0.4, "centre_eV": -5.61, "lower_mark_eV": -6.1, "upper_mark_eV": -2.9}}, "shares_within_0.3_eV_of_the_valence_band_top_percent": {"N 2p": 94, "the rest": 6}, "shares_within_0.3_eV_of_the_conduction_band_bottom_percent": {"H 1s": 11, "N 2p": 7, "the rest": 82}, "shares_of_the_highest_filled_state_percent": {"N 2p": 96, "the rest": 4}, "shares_of_the_lowest_empty_state_percent": {"H 1s": 11, "N 2p": 4, "the rest": 86}}, "ground_state": {"method": "r²SCAN", "program": "our DFT code", "energy_above_hull_meV_per_atom": 0, "magnetic_order": "none"}, "notes_on_the_results": {"notes": ["The highest energy at which K 3p holds most of the states is −12.72 eV, and the next band begins 6.50 eV above that.", "The rest of the states lies in shells that aren't named, such as most elements' outer s, or in no orbital, as between the atoms. At the conduction-band bottom it is so large that the named shells are a poor description. Most metals' empty p shells aren't projected on, so their neighbours' counts and shares take in part of that weight."]}, "run_times": {"this_property": ["Our DFT code, r²SCAN single point with density of states (48 atoms, 48 k-points, 320-point k-mesh for the density of states): 45 s on 16 vCPUs (AMD EPYC)."]}}